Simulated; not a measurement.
{"formula": "LiPb2IO6", "space_group": "C2/m", "property": "refractive index and optical absorption", "method": {"name": "r²SCAN by independent particles, moved to HSE06's gap, without excitons, local fields, phonons or spin–orbit coupling", "program": "dft", "known_error": "In our tests on 54 crystals with direct gaps over 1.2 eV, it missed the refractive index measured below the gap by 3% on average, while Abbe numbers were about a quarter too high, and absorption near the edge was often only half the measured."}, "notes": ["If p, d or f levels of Pb and I form a band edge, spin–orbit coupling mixes them, which can brighten a weak or forbidden transition, though not one that parity forbids, and can shrink the spread between polarisations.", "The onsets share the error of HSE06's gap. In our tests on ten halides of Tl or Pb, HSE06 without spin–orbit coupling missed the measured gap by 0.3 eV on average, either way.", "In our tests on five halides of Tl or Pb, HSE06's gap with the coupling was 0.4 to 1.0 eV narrower than the measured one.", "The remaining notes are on the crystal's structure and ground state.", "The gap in r²SCAN is typically 20 to 30% too narrow, by our tests."], "caution": "Some of these results are doubtful; see the notes after them.", "values": {"refractive_index_at_long_wavelengths": 2.19, "electronic_permittivity": 4.8, "refractive_index_at_589_nm": 2.25, "refractive_index_at_589_nm_by_polarisation": {"at 56° from c": 2.25, "along b": 2.25, "at 20° from a": 2.26}, "birefringence_at_long_wavelengths": 0.011, "birefringence_at_589_nm": 0.012, "abbe_number": 26, "onset_of_direct_absorption_at_1_per_μm_eV": 4.35, "onset_above_band_gap_eV": 0.24, "onset_of_direct_absorption_at_10_per_μm_eV": 4.72, "direct_absorption_at_589_nm_per_μm": 0, "efficiency_of_an_ideal_solar_cell_0.5_μm_thick_by_direct_absorption_percent": 0.0}, "structure": {"cell": {"a": 9.783, "b": 5.654, "c": 5.723, "beta": 125.45}, "sites": [["Li", "2a", 0, 0, 0], ["Pb", "4i", 0.2487, 0, 0.7441], ["I", "2d", 0, 0.5, 0.5], ["O", "4i", 0.2666, 0, 0.2205], ["O", "8j", 0.0257, 0.2642, 0.2953]], "relaxed_in": "r²SCAN", "starting_structure": "a calculated one from the Alexandria database"}, "ground_state": {"method": "r²SCAN", "program": "dft", "energy_above_hull_meV_per_atom": 0, "magnetic_order": "none"}, "notes_on_the_results": {"notes": ["Every transition is moved up by 0.74 eV, which makes the least direct gap 4.25 eV, as in HSE06. The band gap in HSE06 is 4.11 eV, and without phonons nothing is absorbed between the two.", "The transition across r²SCAN's least direct gap, at Γ, is forbidden or nearly so: its Kane energy 2|p|²/m is under 0.01 eV. The first transition at that point whose mean Kane energy is 1 eV or more lies 1.48 eV higher.", "Some polarisation reaches 1 per μm at 4.34 eV, and at 4.50 eV all of them do, a spread of 0.16 eV. The first polarisation lies at 11° from c and the last along b, 90° apart.", "Up to 11 eV, the mean ε₂, smoothed by 0.1 eV, has 5 peaks, of which the lowest in energy and the most prominent are 2.4 at 4.9 eV, 6.8 at 6.2 eV, 7.6 at 7.0 eV and 4.8 at 9.4 eV.", "Spin–orbit coupling, which is left out, narrows the least direct gap by 0.38 eV, and may move the onsets by as much.", "The remaining notes are on the crystal's structure and ground state.", "The crystal's relaxation began in space group P2_1/c with 20 atoms in the primitive cell, and ended within 0.03 Å of the higher symmetry of space group C2/m."]}, "run_times": {"this_property": ["HSE06 single point with band energies (10 atoms, 48 k-points, bands at 3 k-points): 8 s on 16 vCPUs (AMD EPYC).", "r²SCAN single point with independent-particle optics (10 atoms, 5×5×5 k-mesh, 72 bands, k·p interpolation between the k-points): 39 s on 4 vCPUs (Intel Xeon).", "r²SCAN single point with independent-particle optics (10 atoms, 5×5×5 k-mesh, 1 k-point for the optics, 18 empty bands): 12 s on 4 vCPUs (Intel Xeon).", "Together these used 5.5 vCPU-minutes."]}}